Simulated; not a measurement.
{"formula": "Mo", "space_group": "Pm-3n", "property": "relaxed structure and formation energy", "method": {"name": "r²SCAN", "program": "dft", "known_error": "On elements in our tests, it missed measured volumes by 1.5% on average. Its competing phases and elements may have used one too. Put on one zero, their energies agreed within 0.13 meV per atom in nine of ten, but about one magnetic run in fifty ended in another state."}, "notes": ["A learned potential took the relaxation's first steps, and DFT finished it. No distortion of lower symmetry was looked for, except any that an order of spins or orbitals brings, so the crystal may be unstable against one.", "The hull is built from a list of measured and predicted phases of these elements, in the same method. Most of those were relaxed by a learned potential and then loosely by DFT, which in a few left the potential's cell as it was.", "In our tests the cohesive energies of 22 transition metals missed by 0.4 eV per atom on average, and a compound carries its elements' errors in proportion.", "The states at the Fermi level are averaged over about 0.1 eV.", "A label such as Mo1 counts that element's sites, in the structure's order.", "The formation energy is relative to bcc Mo."], "values": {"formation_energy_eV_per_atom": 0.111, "energy_above_hull_meV_per_atom": 111, "cohesive_energy_eV_per_atom": 5.52, "band_gap_eV": 0.0, "states_at_fermi_level_per_eV_per_atom": 0.52, "unenhanced_sommerfeld_coefficient_mJ_per_K2_per_mol_of_atoms": 1.21, "density_g_per_cm3": 10.03, "volume_Å3_per_atom": 15.88, "magnetic_order": "none", "dimensions_of_bonding": 3, "is_polar": false, "nearest_neighbours_Å": {"Mo–Mo": 2.51}, "neighbours": {"Mo1": "12 Mo at 2.81 Å [icosahedron]", "Mo2": "14 Mo (2 at 2.51, 4 at 2.81 and 8 at 3.08 Å)"}}, "measured": ["Measured on Mo (Im-3m): Sommerfeld coefficient 1.83 mJ/(K²·mol of atoms).", "Measured on Mo (bcc, Im-3m): Sommerfeld coefficient 1.91 mJ/(K²·mol of atoms).", "Measured on Mo (phase not stated): band gap 0 eV (a metal, no gap).", "Measured on Mo (Im-3m): band gap 0 eV (a metal, no gap).", "Measured on Mo (bcc, Im-3m): cohesive energy 6.82 eV per atom.", "Measured on Mo (Im-3m): cohesive energy 6.88 eV per atom (sublimation enthalpy).", "Measured on Mo (bc cubic, Im-3m): density 10.2 g/cm³ (293 K).", "Measured on Mo (Im-3m): density 10220 kg/m³ (>99% pure).", "Measured on Mo (cubic, Im-3m): density 10.2 g/cm³.", "Measured on Mo (Im-3m): volume 15.57 Å³/atom (diffraction).", "Measured on Mo (Im-3m): volume 15.58 Å³/atom (diffraction).", "Measured on Mo (Im-3m): volume 15.59 Å³/atom (diffraction)."], "structure": {"cell": {"a": 5.027}, "sites": [["Mo", "2a", 0, 0, 0], ["Mo", "6c", 0.25, 0, 0.5]], "relaxed_in": "r²SCAN", "before_relaxation": {"source": "a calculated one from the Alexandria database", "space_group": "Pm-3n", "cell": {"a": 5.049}, "sites": [["Mo", "2a", 0, 0, 0], ["Mo", "6c", 0.25, 0, 0.5]]}}, "notes_on_the_results": {"notes": ["Another structure of this formula, a measured one (COD 4001313) in space group Im-3m, lies 109 meV per atom below the crystal. That structure has a formation energy of 0.002 eV per atom and 15.6 Å³ per atom, and is listed with 1 atom in its primitive cell. On its own mesh of k-points, that structure's gap is zero in r²SCAN.", "No lower state came from starting with parallel spins."]}, "run_times": {"relaxation_and_ground_state": ["The learned potential PET-MAD, first guess at the structure, which DFT may not use (8 atoms): 12 s on 4 vCPUs (AMD EPYC).", "r²SCAN single point, 4 runs (8 atoms): from 5 s (256 k-points, light settings) to 7 s (256 k-points, spin-polarised, light settings) on 4 vCPUs (AMD EPYC), summing to 25 s.", "r²SCAN relaxation (8 atoms, 500 k-points, 5 steps): 11 s on 4 vCPUs (AMD EPYC).", "r²SCAN single point with band energies, 2 runs (8 atoms, 500 k-points, bands at 100 k-points): 12 s each on 4 vCPUs (AMD EPYC).", "Together these used 4.8 vCPU-minutes."]}}